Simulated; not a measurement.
{"formula": "TaCoAu", "space_group": "I4mm", "property": "magnetic moments under pressure", "method": {"name": "r²SCAN, from cells of slightly less and more volume with the shape and atoms relaxed, at 0 K", "program": "dft", "known_error": "In our tests of r²SCAN on three strongly magnetic metals, the net moment's fall with pressure was within 12% of the measured one in two of them, but three times too small in YFe₂, and in 29 crystals whose d ln m/d ln V was 1 or more, another meta-GGA found no magnetic order in half, and typically differed by a factor of two in the rest."}, "notes": ["The values leave out spin–orbit coupling.", "The remaining notes are on the crystal's structure and ground state.", "r²SCAN puts the magnetic metals Cr, Fe and Co too low in energy beside many of their compounds, so one that has been made can seem unstable, most of all where that element is among its competing phases.", "r²SCAN can give a metal moments that are too large, or that the real one lacks, and can choose the wrong order."], "caution": "The crystal's structure or ground state is in some doubt; see the notes after the results.", "structure": {"cell": {"a": 3.257, "c": 8.584}, "sites": [["Ta", "2a", 0, 0, 0], ["Co", "2a", 0, 0, 0.3576], ["Au", "2a", 0, 0, 0.6837]], "relaxed_in": "r²SCAN", "starting_structure": "a calculated one from the Alexandria database"}, "values": {"log_moment_slope_with_log_volume": 1.74, "hydrostatic_bulk_modulus_GPa": 212}, "ground_state": {"method": "r²SCAN", "program": "dft", "energy_above_hull_meV_per_atom": 43, "magnetic_order": "antiferromagnetic"}, "notes_on_the_results": {"notes": ["With 2% less and more volume (steps of 0.02 in ln V), and the shape and atoms relaxed, in the same magnetic order, the pressure changes by +4.45 and −4.04 GPa, which is a bulk modulus of 212 GPa. Each 1% of volume changes a by 0.32% and c by 0.35%.", "The integral of the spin density's size, which is 0.51 μB per atom, changes by −3.46% when squeezed and by +3.48% when stretched, so d ln m/d ln V is 1.74.", "The remaining notes are on the crystal's structure and ground state.", "In its magnetic order, a distortion strains the crystal by up to 2.1%, which is averaged out in the structure that is given."]}, "run_times": {"this_property": ["r²SCAN relaxation in a fixed cell, 9 runs (6 atoms, 972 k-points, spin-polarised): from 17 s (2 steps) to 60 s (4 steps) on 16 vCPUs, summing to 4.8 min."]}}